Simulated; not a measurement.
{"formula": "CoTiS2", "space_group": "Pnma", "property": "Bader charges", "method": {"name": "r²SCAN, with Bader's analysis of the density", "program": "our DFT code", "known_error": "In our tests on over 100 crystals, our DFT code's and VASP's mean charges of an element differed by 0.01 e in the median, and by about 0.3 e at most, in perchlorates, where our DFT code's match a calculation with all the electrons."}, "notes": ["Sites are numbered by element in the order of the structure's list, and are given only where an element's atoms differ by 0.05 e or more.", "A Bader charge is not an oxidation state: in a salt it's usually smaller, and in an alloy it also counts how the atoms share the space.", "Our own script averages the atoms' charges, and gives any maximum of the density on a bond between two like atoms of a non-metal or metalloid to those atoms.", "Electrons between the atoms, as in an electride, count as an atom's unless the density has a maximum there.", "The remaining notes are on the crystal's structure and ground state.", "Without a U, r²SCAN can turn an insulating sulfide or selenide with moments into a metal, as r²SCAN did GaV₄S₈ in our tests, though most such metals had no gap in HSE06 either.", "r²SCAN can give a metal moments that are too large, or that the real one lacks, and can choose the wrong order.", "r²SCAN puts the magnetic metals Cr, Fe and Co too low in energy beside many of their compounds, so this crystal's energy above the hull may be too high."], "caution": "The crystal's structure or ground state is in some doubt; see the notes after the results.", "structure": {"cell": {"a": 5.669, "b": 3.372, "c": 12.822}, "sites": [["Co", "4c", 0.1251, 0.25, 0.1405], ["Ti", "4c", 0.2092, 0.25, 0.9365], ["S", "4c", 0.174, 0.25, 0.5723], ["S", "4c", 0.2671, 0.25, 0.3051]], "relaxed_in": "r²SCAN", "starting_structure": "a calculated one from the Alexandria database"}, "values": {"mean_charges_e": {"Co": 0.28, "Ti": 1.63, "S": -0.95}, "charges_of_unlike_sites_e": {"S1": -1.01, "S2": -0.89}, "mean_basin_volumes_Å3": {"Co": 12.0, "Ti": 9.5, "S": 19.9}}, "ground_state": {"method": "r²SCAN", "program": "our DFT code", "energy_above_hull_meV_per_atom": 131, "magnetic_order": "antiferromagnetic"}, "notes_on_the_results": {"notes": ["The remaining notes are on the crystal's structure and ground state.", "In its magnetic order, a distortion strains the crystal by up to 0.2% and shifts atoms by up to 0.01 Å, which is averaged out in the structure that is given."]}, "run_times": {"this_property": ["Our DFT code, r²SCAN single point with Bader charges (32 atoms, 192 k-points, spin-polarised): 80 s on 16 vCPUs (AMD EPYC)."]}}